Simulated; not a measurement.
{"step": "MoO2I2* + SiH3* → MoO2I* + SiH3I*", "face": "Mo(110)", "about": "Part of a network of reactions for the thermal atomic layer deposition of Mo on itself. The slab was cut from the crystal at rev-vdW-DF2's lattice (a = 3.149 Å), and is 6.7 Å thick, with its lowest 50% of atoms held. In rev-vdW-DF2's tests of this slab with Cl, CO and an adatom, a finer k-mesh than the energies' moved an energy of adsorption by up to 0.03 eV (1.5%), a wider cell (where the site was the same) by 0.02 eV (0.8%), and more held layers by 0.02 eV (0.9%), where the percentages are of those energies' mean size. ", "method": "Plane-wave PAW DFT in our DFT code. rev-vdW-DF2 made the structures and vibrations, from starts that learned potentials proposed, and r²SCAN+rVV10, optB88-vdW and RPBE are single points on those structures. optB88-vdW is close kin to rev-vdW-DF2, so their agreement shows little, and RPBE has no dispersion, so it binds large fragments too weakly. A star marks what is adsorbed. Each fragment is alone in its cell on a clean face, where a film that grows is crowded and rough. Energies are electronic, with no zero-point energy unless they say so. The slab is Mo64, with its lowest 32 atoms held, in a cell of 1.12 nm² by 22.5 Å, with a dipole correction. Its k-mesh is 2×2 shifted for structures and 3×3 for energies, which are extrapolated from a Gaussian smearing of 0.2 eV. Each energy had a search for lower electronic states. rev-vdW-DF2's also tested for a magnet, and the other methods have spin only where it found one. Reactants and products are each at their lowest found, and apart, from runs that aren't among those timed here. For a metal complex that any cycle doses, a whole silane, H2, O2, O3 and N2O, that is only among the forms in which it lands from the gas.", "search": "The learned potential PET-MAD began 36 scans and 80 guesses with the bonds half made, and refined the lowest.", "known_errors": ["Against 9 binding energies of H, O and small molecules on Ru, Rh and Ir, derived from measurements, the mean absolute error was 0.33 eV (29% of the mean size) in rev-vdW-DF2, 0.49 (43%) in r²SCAN+rVV10, 0.33 (29%) in optB88-vdW and 0.29 (25%) in RPBE. In rev-vdW-DF2, all of them were too strong. RPBE's error is mostly that of NH₃ and two alkanes, which it binds too weakly or not at all. In rev-vdW-DF2, 7 differences between them of over 0.2 eV (0.61 on average) were 25% off, and 100% had the right sign. So rev-vdW-DF2 missed our pass mark (0.2 eV and 25%, with differences under 50% off and 85% right in sign). Trends between faces are barely tested. No measured case had a halogen, a precursor or a large ligand, or was on Mo or a compound.", "In all 26 whole reactions that were checked against tabulated enthalpies (of metal halides, carbonyls and RuO₄), all four methods put the way from the gaseous precursor to the film too far uphill, by a mean 1.6 to 1.9 eV a molecule (47% to 57% of the mean size). Their spread doesn't show this error, and how it's shared among the steps is unknown.", "A random 162 steps were searched again on PET-MAD alone, about three times as hard and from another seed. In rev-vdW-DF2 its top was over 0.1 eV lower (about 14% of a typical barrier) in 24, and that much higher in 11. Only 10 of the lower ones were converged saddles that lead to the products, and those were at most 0.5 eV lower.", "As a test of the program alone, VASP made r²SCAN+rVV10 single points on the same structures for 1099 steps of smaller fragments without spin. Its barriers differed from our DFT code's by a mean 0.004 eV (0.6% of their mean size), and by at most 0.03."], "outcome": "Its barrier is unknown, which doesn't show that the step is slow. The search with the potential found no path from these reactants to these products.", "notes": ["SiH3I* has no energy, as it relaxed to SiH* + 2 H* + I*."], "notes_on_the_results": {"doubts": ["MoO2I* is 0.47 eV higher in rev-vdW-DF2 in the lowest pose found with no bond past the usual limit."]}, "run_times": ["a search for a fragment's poses with the learned potential PET-MAD (69 atoms): 658 s on 16 vCPUs (AMD EPYC).", "a search for a step's saddles with the learned potential PET-MAD (73 atoms): 760 s on 16 vCPUs (Intel Xeon)."]}